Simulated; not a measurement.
{"formula": "Tl2RuCl4F2", "space_group": "C2/m", "property": "effective masses", "method": {"name": "r²SCAN+rVV10 without spin–orbit coupling or phonons, as the bare bands' conductivity masses, averaged over each edge's carriers at 300 K", "program": "The DFT code and BoltzTraP2 26.3.1"}, "notes": ["A carrier's mass is the harmonic mean over directions.", "The distance to the next band is the least at one k-point, among the states within 0.1 eV of the edge.", "Spin–orbit coupling on its heavy atoms can change the masses markedly.", "The moments are held in their order, which a real crystal may have lost at 300 K. Another order, even of nearly the same energy, can halve or double a heavy mass.", "Values are capped at 50 mₑ. A heavier mass is only rough, and the interpolation's noise can make it far too light.", "The remaining notes are on the crystal's structure and ground state.", "Without a U, the gap in r²SCAN+rVV10 of a compound with moments on an open d shell can be several times too narrow.", "The magnetic orders were compared without spin–orbit coupling, which is strong on Ru, and can change which is lowest.", "r²SCAN+rVV10 can choose the wrong magnetic order, or give one to a crystal that really has none."], "caution": "Some of these results are doubtful; see the notes after them.", "structure": {"cell": {"a": 10.897, "b": 6.844, "c": 5.465, "beta": 99.79}, "sites": [["Tl", "4i", 0.3346, 0, 0.6915], ["Ru", "2a", 0, 0, 0], ["Cl", "8j", 0.0987, 0.2445, 0.8037], ["F", "4i", 0.1366, 0, 0.2646]], "relaxed_in": "r²SCAN+rVV10", "starting_structure": "a calculated one from the Alexandria database"}, "values": {"electron_mass_mₑ": 13, "electron_masses_by_direction_mₑ": {"along b": 8.5, "at 22° from [101]": 10, "at 15° from [10−1]": "over 50"}, "electron_density_of_states_mass_mₑ": 9.6, "effective_density_of_conduction_states_at_300_K_per_cm3": 7.5e+20, "distance_to_the_next_conduction_band_of_its_spin_eV": 0.0, "hole_mass_mₑ": 3.3, "hole_masses_by_direction_mₑ": {"at 8° from a": 1.7, "along b": 5.2, "at 8° from the normal to the ab plane": 7.6}, "hole_density_of_states_mass_mₑ": 6.2, "effective_density_of_valence_states_at_300_K_per_cm3": 3.9e+20, "distance_to_the_next_valence_band_of_its_spin_eV": 0.47}, "ground_state": {"method": "r²SCAN+rVV10", "program": "dft", "energy_above_hull_meV_per_atom": 7, "magnetic_order": "antiferromagnetic"}, "notes_on_the_results": {"notes": ["Electrons: 8.54 mₑ along b, 10.4 at 22° from [101] and 79 at 15° from [10−1], with a harmonic mean of 13.3. Their density-of-states mass, with all bands and valleys, is 9.63 mₑ. At the edge's own wavevector, the next band of its spin lies 0.09 eV higher. Among the states within 0.1 eV of the edge, that vertical distance falls to zero.", "The gap of these bands, 0.77 eV, is well under HSE06's, 1.89, so their edges may be other states than the real ones, or have other shapes.", "The magnetic cell is twice as large as the crystal's primitive cell. That folds the bands, so the next band can be the same one, brought from another wavevector."], "on_the_method": {"known_error": "We have no test on magnets or on bands as narrow as its electrons' and holes', whose masses depend strongly on the functional, and whose real carriers often hop as small polarons."}}, "run_times": {"this_property": ["r²SCAN+rVV10 single point with band energies, 6 runs (18 atoms, 108 k-points, spin-polarised): from 17 s (bands at 1 k-point) to 95 s (bands at 320 k-points) on 16 vCPUs, summing to 4.6 min.", "BoltzTraP2, band interpolation and Boltzmann transport (18 atoms, 6 bands, 483 irreducible k-points): 5 s on 4 vCPUs (AMD EPYC).", "Together these used 73 vCPU-minutes."]}}